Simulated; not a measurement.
{"formula": "K2NiF4", "space_group": "I4/mmm", "property": "altermagnetism and spin splitting", "method": {"name": "r²SCAN+U (U = 2.4 eV on Ni)", "program": "dft", "known_error": "Its classing of a given order agreed with a second analysis for all 137 antiferromagnets in our tests, so it is as sure as the calculated order and structure."}, "notes": ["In the calculated order, spins are opposed in all of the Ni–Ni pairs at 4.01 Å and in none at 5.67 Å. The real crystal's pattern can be another.", "The remaining notes are on the crystal's structure and ground state.", "In our tests on five chlorides and bromides, the gap in r²SCAN with a U was up to 1.5 eV too narrow. We have tested no fluoride, whose gap may be several eV too narrow.", "r²SCAN+U can choose the wrong magnetic order, or give one to a crystal that really has none."], "structure": {"cell": {"a": 4.01, "c": 13.039}, "sites": [["K", "4e", 0, 0, 0.3548], ["Ni", "2a", 0, 0, 0], ["F", "4c", 0, 0.5, 0], ["F", "4e", 0, 0, 0.1539]], "relaxed_in": "r²SCAN+U (U = 2.4 eV on Ni)", "starting_structure": "a measured one from the Crystallography Open Database"}, "values": {"is_altermagnet": false, "largest_spin_moment_within_a_sphere_μB": 1.73}, "measured": ["Measured: ordered moment 2 μB (K2NiF4 type, for Ni)."], "ground_state": {"method": "r²SCAN+U", "program": "dft", "energy_above_hull_meV_per_atom": 0, "magnetic_order": "antiferromagnetic"}, "notes_on_the_results": {"notes": ["It isn't an altermagnet, since a translation takes one spin's atoms to the other's, which makes the two spins' bands the same at every k-point. None of the orders that were searched is one."]}}